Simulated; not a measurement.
{"formula": "VSi2", "space_group": "P6_422", "property": "dilute substitutional solute", "of": {"solute": "B", "on_the_site_of": "Si"}, "method": {"name": "r²SCAN supercell, relaxed in a fixed cell and corrected for its strain", "program": "dft", "known_error": "In pure non-magnetic metals, plain r²SCAN missed 22 measured heats of solution by 0.13 eV on average and up to 0.5, 32 changes of volume by 0.6 Å³ and up to 3.8, with transition metals' the worst, and 18 bindings with a vacancy by 0.07 eV and up to 0.2, and all three heats at saturation were 0.3 to 0.7 eV too high; no compound was checked; no magnet was checked in this functional."}, "notes": ["One atom of B took the place of one of Si in a ferromagnetic supercell of 72 atoms that repeats every 10.1 Å, and the atoms were relaxed in the fixed cell.", "No site between the atoms was calculated, and B usually prefers one in a metal. Each relaxation kept its starting symmetry, so a lower form with less would have been missed. Zero-point motion and the entropy of vibrations are left out."], "caution": "The crystal's structure or ground state is in some doubt; see the notes after the results.", "structure": {"cell": {"a": 4.53, "c": 6.325}, "sites": [["V", "3c", 0.5, 0, 0], ["Si", "6i", 0.1626, 0.3252, 0]], "relaxed_in": "r²SCAN", "starting_structure": "a measured one from the Crystallography Open Database"}, "values": {"replaces": "Si", "heat_of_solution_from_its_element_eV": 1.01, "chemical_potential_of_the_replaced_atom_for_that_heat_from_its_element_eV": -0.29, "heat_of_solution_at_saturation_eV": 1.79, "change_of_volume_Å3_per_solute_atom": -6.0}, "ground_state": {"method": "r²SCAN", "program": "dft", "energy_above_hull_meV_per_atom": 0, "magnetic_order": "ferromagnetic", "kind_of_order_is_decided_in_this_method": false}, "notes_on_the_results": {"notes": ["Its heat of solution on Si is 1.01 eV, counted from α-rhombohedral B (space group R-3m). That is for the growth of the host that favours the solute most, with a chemical potential, counted from the element at 0 K, of −0.29 eV for Si, in equilibrium with solid V₆Si₅ from the Materials Project. At saturation the heat on Si is 1.79 eV, with chemical potentials, counted from the elements at 0 K, of −0.49 eV for B and 0.00 eV for Si, in equilibrium with elemental Si and solid V₃B₄ from the Materials Project. The higher that is, the less dissolves there. The other elements' sites weren't calculated, and may be cheaper.", "Relaxing moves the nearest atoms: 5 Si by 0.10 Å inwards on average; 5 V by 0.04 Å inwards on average. By the cell's stress and the host's bulk modulus, each atom of B would shrink the crystal by 6.0 Å³, or 48% of a mean atom's volume. For the fixed cell's strain, 0.02 eV has been taken off its energy there. No moment was put on the solute.", "The remaining notes are on the crystal's structure and ground state.", "The magnetic order is undecided, since the lowest states are too close to rank with confidence. DFT often gives a metal weak moments that the real one lacks, so this one's may not be real."]}, "run_times": {"this_property": ["Choice of a supercell: 2 s on 16 vCPUs (AMD EPYC).", "r²SCAN single point, 7 runs: from 62 s (9 atoms, 1,536 k-points, spin-polarised) to 8.0 min (72 atoms, 192 k-points) on 16 vCPUs, summing to 19 min.", "r²SCAN relaxation in a fixed cell, 4 runs (72 atoms, 3×3×3 k-mesh, spin-polarised): from 3.2 min (5 steps) to 6.0 min (4 steps) on 16 vCPUs (AMD EPYC), summing to 17 min.", "Together these used 9.8 vCPU-hours.", "Its runs, timed or not, include those on the perfect crystal, but not any shared ones behind its elements' energies and its competing phases."]}}